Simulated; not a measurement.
{"formula": "ZnMnWO6", "space_group": "P4_2nm", "property": "magnetic ground state among collinear orders", "method": {"name": "r²SCAN+U (U = 1.7 eV on Mn and 3 eV on W)", "program": "dft", "known_error": "On oxides and halides with a U in our tests, it told rightly whether a magnet has a net moment or is an antiferromagnet in 158 of 184, missed measured ordered moments by 0.3 μB on average, and gave an order to 10 of 11 that really have none. Its competing phases and elements may have used one too. Put on one zero, their energies agreed within 0.13 meV per atom in nine of ten, but about one magnetic run in fifty ended in another state."}, "notes": ["The moments are spins alone, and a site's is that within a sphere whose radius is about 0.4 of its atom's shortest bond.", "The values with spin–orbit coupling rest on a further run, with no atom moved and the spins started along c. All the others leave it out.", "In our tests on oxides, the gap in r²SCAN with a U missed measured ones by 0.5 eV on average, and was about as often too wide as too narrow."], "caution": "Some of these results are doubtful; see the notes after them.", "values": {"magnetic_order": "antiferromagnetic", "kind_of_order_is_decided_in_this_method": true, "net_moment_μB_per_formula_unit": 0.0, "site_moments_μB": {"Mn": [2.59, -2.59]}, "with_spin_orbit": {"sizes_of_spin_moments_μB": {"Mn": 2.59}}, "without_it_on_the_same_k_points": {"sizes_of_spin_moments_μB": {"Mn": 2.59}}, "list_of_orders": [{"order": "the ground state's order (spins opposed in all of the Mn–Mn pairs at 4.59 Å and half at 5.49 Å)", "energy_meV_per_magnetic_atom": -5.2}, {"order": "parallel spins", "energy_meV_per_magnetic_atom": 0}, {"order": "spins opposed in half of the Mn–Mn pairs at 4.59 Å and half at 5.49 Å", "energy_meV_per_magnetic_atom": 1.5}, {"order": "spins opposed in none of the Mn–Mn pairs at 4.59 Å and half at 5.49 Å", "energy_meV_per_magnetic_atom": 4.0}]}, "structure": {"cell": {"a": 4.592, "c": 8.86}, "sites": [["Zn", "2a", 0, 0, 0], ["Mn", "2a", 0, 0, 0.3295], ["W", "2a", 0, 0, 0.6675], ["O", "4c", 0.1846, 0.1846, 0.4955], ["O", "4c", 0.2036, 0.2036, 0.1749], ["O", "4c", 0.2096, 0.2096, 0.8156]], "relaxed_in": "r²SCAN+U (U = 1.7 eV on Mn and 3 eV on W)", "starting_structure": "a calculated one from the Alexandria database"}, "ground_state": {"method": "r²SCAN+U", "program": "dft", "energy_above_hull_meV_per_atom": 59}, "notes_on_the_results": {"notes": ["By their coarse meshes of k-points, the list's energies can be several meV off.", "Spins are opposed in all of the Mn–Mn pairs at 4.59 Å and in half at 5.49 Å. The spins form (111) layers 1.5 Å apart, two up and two down.", "This is the lowest state found from eight collinear starts. The list's distances and energies, per Mn, are from rougher runs with fewer k-points, on the structure relaxed from parallel spins. With the full k-points, and relaxed only where that promised a gain, this state lies 5.1 meV per Mn below parallel spins. Relaxing this order promised next to no gain, so its structure is the one to which the parallel start relaxed. The list leaves out further states, from −0.1 up."]}}